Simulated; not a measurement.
{"formula": "InGa7As8", "space_group": "F-43m", "property": "point defect", "of": {"defect": "As vacancy", "site": ["As", "16e", 0.1298, 0.1298, 0.1298]}, "method": {"name": "HSE06 supercell at one k-point, with the atoms held where r²SCAN left them after a search in PBEsol, and corrected for its size", "program": "VASP 6.6.1, with our DFT code for the band gap and the permittivities, and pydefect 0.10.1 for the correction", "known_error": "Seven anion vacancies' levels were 0.5 eV from measured ones on average."}, "notes": ["Charges from +3 to +1 were calculated, in a supercell of 64 atoms whose images lie 11.4 Å apart. There, at one mean-value k-point, away from Γ, VASP relaxed seven defect structures with PBEsol, and then, with r²SCAN, the best at each charge that the defect held. A relaxation stops, often at its first step in the second functional, once it is predicted to gain under 4 meV more in the first or 8 meV in the second, and that gain is counted. One that runs out of steps may have up to 50 meV left. The size correction (after Kumagai and Oba) uses a static permittivity of 14.1. Of two sites it is on the one that is lowest at a charge of +3, by 0.87 eV in PBEsol. Its other charges were started only there, and on another site its levels may differ.", "VASP then ran HSE06 on one of the defect's structures and on the perfect cell, with the atoms held. Those are the states that were stable in r²SCAN or might become so, and the hybrid hasn't tested any other charge. The valence-band top is the perfect cell's highest level, moved by r²SCAN's step from its k-point to the true top, and the gap of 1.1 eV is HSE06's by our DFT code."], "caution": "Some of these results are doubtful; see the notes after them.", "structure": {"cell": {"a": 11.448}, "sites": [["In", "4a", 0, 0, 0], ["Ga", "4b", 0.5, 0.5, 0.5], ["Ga", "24g", 0.0001, 0.25, 0.25], ["As", "16e", 0.1298, 0.1298, 0.1298], ["As", "16e", 0.625, 0.625, 0.625]], "relaxed_in": "r²SCAN", "starting_structure": "an ordered model of a disordered alloy, made by putting other elements into a structure from the Materials Project or the Crystallography Open Database and relaxing it with the learned potential PET-OMat"}, "values": {"host_band_gap_eV": 1.05, "stable_charges": [1, 0], "further_charges_may_be_stable": true, "transition_levels": [{"charges": "+1/0", "above_valence_band_eV": null, "below_conduction_band_eV": null}]}, "ground_state": {"method": "r²SCAN", "program": "our DFT code", "energy_above_hull_meV_per_atom": 14, "magnetic_order": "none"}, "notes_on_the_results": {"notes": ["As the Fermi level rises through the gap, the defect's charge seems to go from +1 to 0. (+1/0) isn't settled: at a charge of 0, not every starting structure settled in the search for a distortion that traps its electron. It isn't known whether the defect can turn negative.", "Counting from the valence-band top, the study from r²SCAN's energies, in the same gap, has (+1/0) not settled.", "At a charge of +1, its 3 nearest Ga (at first 2.45 Å away) move by up to 0.5 Å outwards, and its nearest In (at first 2.57 Å away) moves about 0.8 Å inwards.", "The study in r²SCAN has these doubts, which the hybrid hasn't tested. A separate search, for the crystal's doping limits, found this defect lower, with a formation energy at the valence-band top of 2.57 eV at a charge of −1, 3.68 eV at −2 and 4.96 eV at −3, though perhaps on another site. So a stable charge or a level may be missing or wrong here.", "The remaining notes are on the crystal's structure and ground state.", "At its size, the gap in r²SCAN is typically 20 to 40% too narrow, by our tests, and can be under half the real one."]}, "run_times": {"this_property": ["Our DFT code, r²SCAN single point (16 atoms, 3×3×3 k-mesh): 6 s on 4 vCPUs (AMD EPYC).", "Our DFT code, HSE06 single point (16 atoms, 4×4×4 k-mesh): 68 s on 16 vCPUs (AMD EPYC).", "Our DFT code, r²SCAN single point with band energies (16 atoms, 4×4×4 k-mesh, bands at 4 k-points): 10 s on 4 vCPUs (AMD EPYC).", "Our DFT code, r²SCAN DFPT Γ-point phonons, permittivity and Born charges with their ground state (16 atoms, 5×5×5 k-mesh, 5×5×5 k-mesh for the density and further k-points of its own for the field's response): 1.9 min on 16 vCPUs (AMD EPYC).", "pydefect, finite-size charge corrections, 9 runs: 2 to 4 s each on 4 vCPUs (AMD EPYC), summing to 24 s.", "Its runs, timed or not, include those on the perfect crystal, and the semilocal search for the defect's structures."]}}